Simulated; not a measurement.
{"formula": "SrCrThN4", "space_group": "P2_1/m", "property": "orbital make-up of the electronic states", "method": {"name": "r²SCAN, with Löwdin's projections of the states", "program": "our DFT code", "known_error": "In our tests on 61 crystals, our DFT code and VASP agreed within 0.05 eV on a centre and 1 point on a share nine times in ten, but another choice of orbitals often changes a share by 10 to 60% of itself, and typically moves a centre by 0.1 eV, or by 0.3 for an early metal's d and 0.7 for a metal's p."}, "notes": ["Our DFT code projects the states on free atoms' orbitals, made orthogonal by Löwdin's method, and our own script averages over energy, so counts and shares are approximate.", "A shell's centre is the mean energy of the middle 80% of its filled states, over all its element's atoms, and its marks are the means around their 10% and 90% points. Its count includes its share of the bonds, so a formally empty shell has one too.", "What a shell has below the lowest energy that is counted, as in the 2s bands of N, O and F, is left out, so its count can be short.", "Energies are from the valence-band top, and states are counted down to −12 eV. A shell may have gaps between its marks, so its centre is a mean and needn't be a level. Weight in a distant band can pull a mark far out, and the centre too.", "The shares of the highest filled and the lowest empty state are means over any states that are degenerate with them. Those within 0.3 eV can differ, since a flatter band nearby can outweigh that state.", "In reality the 5f states of Th are much changed by spin–orbit coupling and by correlation, which are left out, so their figures are only a rough guide.", "The rest of the states lies in shells that aren't named, such as most elements' outer s, or in no orbital, as between the atoms. Most metals' empty p shells aren't projected on, so their neighbours' counts and shares take in part of that weight.", "The empty d shell of Sr is projected on for the shares, and not for the counts.", "The d shells of Sr and Th are wide enough to take in part of the neighbours' states, so their weight in the filled states can be too high.", "The f shell of Th is empty in the free atom, so its count is mixed in from other states, and its weight in the filled states depends much on the projection.", "r²SCAN puts the empty f levels of Th too low, so their share of the lowest empty states can be too high.", "These states are calculated without spin–orbit coupling, which would split Th 5f and Th 6d.", "The remaining notes are on the crystal's structure and ground state.", "The gap in r²SCAN is typically 20 to 30% too narrow, by our tests."], "values": {"filled_shells": {"Cr 3d": {"electrons_per_atom": 4.2, "centre_eV": -3.27, "lower_mark_eV": -4.1, "upper_mark_eV": -2.2}, "Th 6d": {"electrons_per_atom": 1.6, "centre_eV": -2.66, "lower_mark_eV": -3.9, "upper_mark_eV": -1.0}, "Th 5f": {"electrons_per_atom": 0.6, "centre_eV": -1.46, "lower_mark_eV": -3.3, "upper_mark_eV": -0.3}, "N 2p": {"electrons_per_atom": 4.0, "centre_eV": -2.08, "lower_mark_eV": -3.7, "upper_mark_eV": -0.5}}, "shares_within_0.3_eV_of_the_valence_band_top_percent": {"N 2p": 83, "Th 5f": 6, "Sr 4d": 3, "Th 6d": 3, "Cr 3d": 2, "the rest": 4}, "shares_within_0.3_eV_of_the_conduction_band_bottom_percent": {"Cr 3d": 49, "N 2p": 20, "Sr 4d": 8, "Th 5f": 8, "Th 6d": 7, "the rest": 7}, "shares_of_the_highest_filled_state_percent": {"N 2p": 83, "Th 5f": 5, "Th 6d": 4, "Cr 3d": 3, "Sr 4d": 1, "the rest": 4}, "shares_of_the_lowest_empty_state_percent": {"Cr 3d": 49, "N 2p": 16, "Th 6d": 11, "Sr 4d": 10, "Th 5f": 6, "the rest": 7}}, "structure": {"cell": {"a": 5.868, "b": 5.501, "c": 7.142, "beta": 106.24}, "sites": [["Sr", "2e", 0.2144, 0.25, 0.4254], ["Cr", "2e", 0.7271, 0.25, 0.8091], ["Th", "2e", 0.2671, 0.25, 0.9419], ["N", "2e", 0.9038, 0.25, 0.0458], ["N", "2e", 0.9233, 0.25, 0.6664], ["N", "4f", 0.4603, 0.5056, 0.219]], "relaxed_in": "r²SCAN", "starting_structure": "a calculated one from the Alexandria database"}, "ground_state": {"method": "r²SCAN", "program": "our DFT code", "energy_above_hull_meV_per_atom": 41, "magnetic_order": "none"}, "run_times": {"this_property": ["Our DFT code, r²SCAN single point with density of states, 2 runs (14 atoms, 100 k-points, 800-point k-mesh for the density of states): 28 to 40 s each on 16 vCPUs (Intel Xeon).", "Of these, the runs added for the analysis of the shells (methods run: r²SCAN) used 11 vCPU-minutes.", "Of these, the runs added for the analysis of the band edges (methods run: r²SCAN) used 7.5 vCPU-minutes.", "A calculation may also rest on runs that weren't added for it."]}}